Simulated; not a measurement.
{"formula": "Mn2SnS6", "space_group": "C2/m", "property": "orbital make-up of the electronic states", "method": {"name": "r²SCAN+rVV10, with Löwdin's projections of the states", "program": "our DFT code", "known_error": "In our tests on 61 crystals, our DFT code and VASP agreed within 0.05 eV on a centre and 1 point on a share nine times in ten, but another choice of orbitals often changes a share by 10 to 60% of itself, and typically moves a centre by 0.1 eV, or by 0.3 for an early metal's d and 0.7 for a metal's p."}, "notes": ["Our DFT code projects the states on free atoms' orbitals, made orthogonal by Löwdin's method, and our own script averages over energy, so counts and shares are approximate.", "A shell's centre is the mean energy of the middle 80% of its filled states, over all its element's atoms, and its marks are the means around their 10% and 90% points. Its count includes its share of the bonds, so a formally empty shell has one too.", "Energies are from the valence-band top, and states are counted down to −12 eV, or −17 for Sn 5s, Sn 5p and S 3p. A shell may have gaps between its marks, so its centre is a mean and needn't be a level. Weight in a distant band can pull a mark far out, and the centre too.", "The shares of the highest filled and the lowest empty state are means over any states that are degenerate with them. Those within 0.3 eV can differ, since a flatter band nearby can outweigh that state.", "The rest of the states lies in shells that aren't named, such as most elements' outer s, or in no orbital, as between the atoms. Most metals' empty p shells aren't projected on, so their neighbours' counts and shares take in part of that weight.", "These states are calculated without spin–orbit coupling, which would split Sn 5p.", "The remaining notes are on the crystal's structure and ground state.", "Without a U, the gap in r²SCAN+rVV10 of a compound with moments on an open d shell can be several times too narrow.", "r²SCAN+rVV10 can choose the wrong magnetic order, or give one to a crystal that really has none."], "caution": "The crystal's structure or ground state is in some doubt; see the notes after the results.", "values": {"filled_shells": {"Mn 3d": {"electrons_per_atom": 5.2, "centre_eV": -3.55, "lower_mark_eV": -5.0, "upper_mark_eV": -2.0}, "Sn 5s": {"electrons_per_atom": 1.2, "centre_eV": -8.42, "lower_mark_eV": -14.3, "upper_mark_eV": -5.1}, "Sn 5p": {"electrons_per_atom": 2.0, "centre_eV": null, "lower_mark_eV": null, "upper_mark_eV": -2.4}, "S 3p": {"electrons_per_atom": 4.6, "centre_eV": -2.92, "lower_mark_eV": -5.4, "upper_mark_eV": -0.9}}, "shares_within_0.3_eV_of_the_valence_band_top_percent": {"S 3p": 96, "Mn 3d": 2, "the rest": 2}, "shares_within_0.3_eV_of_the_conduction_band_bottom_percent": {"Mn 3d": 49, "S 3p": 41, "Sn 5s": 4, "Sn 5p": 1, "the rest": 6}, "shares_of_the_highest_filled_state_percent": {"S 3p": 98, "Mn 3d": 1, "the rest": 1}, "shares_of_the_lowest_empty_state_percent": {"S 3p": 53, "Mn 3d": 39, "Sn 5s": 3, "the rest": 4}}, "structure": {"cell": {"a": 13.09, "b": 3.481, "c": 8.176, "beta": 105.53}, "sites": [["Mn", "4i", 0.3286, 0, 0.6633], ["Sn", "2a", 0, 0, 0], ["S", "4i", 0.1499, 0, 0.5193], ["S", "4i", 0.1981, 0, 0.1547], ["S", "4i", 0.5156, 0, 0.784]], "relaxed_in": "r²SCAN+rVV10", "starting_structure": "a calculated one from the Alexandria database"}, "ground_state": {"method": "r²SCAN+rVV10", "program": "our DFT code", "energy_above_hull_meV_per_atom": 28, "magnetic_order": "antiferromagnetic"}, "notes_on_the_results": {"notes": ["Part of Sn 5p lies far down, among the s bands, which pull its lower mark down to −13.4 eV, and can pull its centre too, which comes out at −6.81 eV, so neither is given as a value.", "The remaining notes are on the crystal's structure and ground state.", "The crystal's relaxation moved far from the starting structure."]}, "run_times": {"this_property": ["Our DFT code, r²SCAN+rVV10 single point with density of states (18 atoms, 9×9×9 k-mesh, 17×17×17 k-mesh for the density of states, spin-polarised): 10 min on 16 vCPUs (AMD EPYC)."]}}